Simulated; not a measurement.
{"formula": "Ba2Ca2BiAsO", "space_group": "I4mm", "property": "electronic permittivity and Born charges", "method": {"name": "HSE06 perturbation theory, with the ions held, on the structure from r²SCAN+rVV10", "program": "dft", "known_error": "In our tests of HSE06 on 19 crystals without moments, the electronic permittivity was typically 2% from the measured one, and at worst 35% too low."}, "notes": ["The indices and the reflectance, at normal incidence, hold well below the gap and above the vibrations, and the polarisability is by Clausius and Mossotti's relation. A single permittivity is a mean over directions, and the single index and the reflectance follow from the mean electronic permittivity. The principal indices are listed lowest first, and the birefringence is their spread.", "Tensors have x along a and y in the plane of a and b, and a Born tensor is that of the atom at its site's listed position, with a row for each direction of the field. An element's sites are numbered in the structure's order.", "The structure's stability wasn't tested in HSE06.", "The remaining notes are on the crystal's structure and ground state.", "The ground state's two gaps alone don't show whether spin–orbit coupling has inverted the bands.", "Without spin–orbit coupling, the gap in r²SCAN+rVV10 of a compound of Pb, Bi or Po can be far wider than the real one, as it is in PbTe and Bi₂Te₃.", "With spin–orbit coupling a gap in r²SCAN+rVV10 is usually too narrow, unless the bands are inverted, so it needn't be nearer the real one than the gap without."], "caution": "Some of these results are doubtful; see the notes after them.", "values": {"electronic_permittivity": 7.82, "refractive_index": 2.8, "principal_refractive_indices": [2.628, 2.877, 2.877], "birefringence": 0.248, "reflectance_below_the_gap": 0.224, "electronic_polarisability_Å3_per_formula_unit": 33.5, "electronic_permittivity_tensor": [[8.28, 0, 0], [0, 8.28, 0], [0, 0, 6.91]], "born_charges_e": [{"site": "Ba1", "mean": 2.64, "tensor": [[2.68, 0, 0], [0, 2.68, 0], [0, 0, 2.54]]}, {"site": "Ba2", "mean": 2.46, "tensor": [[2.67, 0, 0], [0, 2.67, 0], [0, 0, 2.04]]}, {"site": "Ca", "mean": 2.23, "tensor": [[2.7, 0, 0], [0, 1.88, 0], [0, 0, 2.11]]}, {"site": "Bi", "mean": -3.05, "tensor": [[-3.27, 0, 0], [0, -3.27, 0], [0, 0, -2.62]]}, {"site": "As", "mean": -3.34, "tensor": [[-3.41, 0, 0], [0, -3.41, 0], [0, 0, -3.22]]}, {"site": "O", "mean": -3.16, "tensor": [[-3.26, 0, 0], [0, -3.26, 0], [0, 0, -2.96]]}]}, "structure": {"cell": {"a": 4.805, "c": 17.483}, "sites": [["Ba", "2a", 0, 0, 0], ["Ba", "2a", 0, 0, 0.3368], ["Ca", "4b", 0, 0.5, 0.1577], ["Bi", "2a", 0, 0, 0.7905], ["As", "2a", 0, 0, 0.5391], ["O", "2a", 0, 0, 0.1545]], "relaxed_in": "r²SCAN+rVV10", "starting_structure": "a calculated one from the Open Quantum Materials Database"}, "ground_state": {"method": "r²SCAN+rVV10", "program": "dft", "energy_above_hull_meV_per_atom": 13, "magnetic_order": "none"}, "notes_on_the_results": {"notes": ["The DFT code puts the error of ε∞ from its k-points at 0.11, or 1.4% of its mean, which is within the 5% that we allow.", "Where the gap without exact exchange is narrow or closed, as it is here, HSE06's electronic permittivity can be far off.", "Spin–orbit coupling more than halves the gap in r²SCAN+rVV10, so these values, which leave it out, may be far off."]}, "run_times": {"this_property": ["HSE06 single point (7 atoms, 75 k-points): 23 s on 16 vCPUs (AMD EPYC).", "HSE06 DFPT permittivity and Born charges with their ground state (7 atoms, 75 k-points, 144-point k-mesh for the field's response in a reduced basis, 3×3×3 k-mesh for the exact exchange in that response): 29 min on 32 vCPUs (AMD EPYC).", "Together these used 15 vCPU-hours."]}}